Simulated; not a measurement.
{"formula": "Rb3Ba2RhO6", "space_group": "C2/m", "property": "magnetic ground state among collinear orders", "method": {"name": "r²SCAN", "program": "dft", "known_error": "On insulators without a U in our tests, it told rightly whether a magnet has a net moment or is an antiferromagnet in 124 of 135, missed measured ordered moments by 0.4 μB on average, and gave an order to 9 of 22 that really have none. Its competing phases and elements may have used any of our builds. Put on one zero, their energies agreed within 0.13 meV per atom in nine of ten, but about one magnetic run in fifty ended in another state."}, "notes": ["The moments are spins alone, and a site's is that within a sphere whose radius is about 0.4 of its atom's shortest bond. That holds only a third to three quarters of a 4d or 5d ion's spin.", "A label such as O1 counts that element's sites, in the structure's order."], "caution": "Some of these results are doubtful; see the notes after them.", "structure": {"cell": {"a": 6.362, "b": 11.062, "c": 6.706, "beta": 108.56}, "sites": [["Rb", "2a", 0, 0, 0], ["Rb", "4g", 0, 0.3402, 0], ["Ba", "4h", 0, 0.1667, 0.5], ["Rh", "2d", 0, 0.5, 0.5], ["O", "4i", 0.2926, 0, 0.6841], ["O", "8j", 0.1898, 0.3707, 0.6816]], "relaxed_in": "r²SCAN", "starting_structure": "a calculated one from the Alexandria database"}, "values": {"magnetic_order": "ferromagnetic", "kind_of_order_is_decided_in_this_method": false, "net_moment_μB_per_formula_unit": 2.0, "magnetisation_T": 0.1, "site_moments_μB": {"Rh": 0.94, "O1": 0.07, "O2": [0.23, 0.08]}, "list_of_orders_from_another_structure_or_filling": [{"order": "parallel spins", "energy_meV_per_magnetic_atom": 0}, {"order": "spins opposed in 2/3 of the Rh–Rh pairs at 6.37 Å and none at 6.70 Å", "energy_meV_per_magnetic_atom": 1.7}, {"order": "spins opposed in none of the Rh–Rh pairs at 6.37 Å and all at 6.70 Å", "energy_meV_per_magnetic_atom": 5.9}, {"order": "spins opposed in 2/3 of the Rh–Rh pairs at 6.37 Å and all at 6.70 Å", "energy_meV_per_magnetic_atom": 6.9}]}, "ground_state": {"method": "r²SCAN", "program": "dft", "energy_above_hull_meV_per_atom": 50}, "notes_on_the_results": {"notes": ["By their coarse meshes of k-points, the list's energies can be several meV off.", "The runs in the list of orders had another structure, spin state or filling of the orbitals than the ground state, so their energies don't measure the coupling of its spins.", "The magnetic order is undecided, since the lowest states are too close to rank with confidence. One of them has opposed spins and no net moment, and the values are for another.", "This is the lowest state found from eight collinear starts. The list's distances and energies, per Rh, are from rougher runs with fewer k-points, on the structure to which parallel spins first relaxed. With the two compared states relaxed and with the full k-points, the best other state lies 0.4 meV per Rh higher. The gap depends on the order: in r²SCAN and on the same k-points, another state, with opposed spins and no net moment, has a gap that is 0.16 eV wider. The list leaves out further states, from +10.1 up.", "Parallel spins gain 52 meV per Rh by a distortion that changes the crystal's symmetry, to which an opposed order led, and the comparison allows for that.", "A distortion to a lower symmetry shifts atoms by up to 0.06 Å, which is averaged out in the structure that is given. Before that averaging, Rh has 6 O (2 at 1.95 and 4 at 2.07 Å).", "Without a U, the gap in r²SCAN of a compound with moments on an open d shell can be several times too narrow.", "The ground state leaves out spin–orbit coupling, which is strong on Rh, and can change or remove the moments, and with them the order and any gap."]}}